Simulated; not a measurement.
{"formula": "NiZn8", "space_group": "I4/mmm", "property": "orbital make-up of the electronic states", "method": {"name": "r²SCAN, with Löwdin's projections of the states", "program": "our DFT code", "known_error": "In our tests on 61 crystals, our DFT code and VASP agreed within 0.05 eV on a centre and 1 point on a share nine times in ten, but another choice of orbitals often changes a share by 10 to 60% of itself, and typically moves a centre by 0.1 eV, or by 0.3 for an early metal's d and 0.7 for a metal's p."}, "notes": ["Our DFT code projects the states on free atoms' orbitals, made orthogonal by Löwdin's method, and our own script averages over energy, so counts and shares are approximate.", "A shell's centre is the mean energy of the middle 80% of its filled states, over all its element's atoms, and its marks are the means around their 10% and 90% points. Its count includes its share of the bonds, so a formally empty shell has one too.", "In our tests against measurement (in arXiv:1505.05245 and arXiv:2007.11150), r²SCAN put the d states of Zn and Cd 1.6 to 3.2 eV too high.", "Energies are from the Fermi level, and states are counted down to −12 eV, or −17 for Zn 3d. A shell may have gaps between its marks, so its centre is a mean and needn't be a level. Weight in a distant band can pull a mark far out, and the centre too.", "Densities of states are of both spins, and are converged to about 5%, except beside narrow peaks and in dips. Those at the Fermi level are averaged over about 0.1 eV, so beside a steep edge they take in its tail."], "caution": "Some of these results are doubtful; see the notes after them.", "structure": {"cell": {"a": 8.03, "c": 3.719}, "sites": [["Ni", "2a", 0, 0, 0], ["Zn", "8h", 0.3377, 0.3377, 0], ["Zn", "8i", 0.3293, 0, 0]], "relaxed_in": "r²SCAN", "starting_structure": "a calculated one from the Alexandria database"}, "values": {"filled_shells": {"Ni 3d": {"electrons_per_atom": 9.1, "centre_eV": -1.97, "lower_mark_eV": -3.2, "upper_mark_eV": -1.1}, "Zn 3d": {"electrons_per_atom": 10.0, "centre_eV": -8.11, "lower_mark_eV": -8.8, "upper_mark_eV": -7.5}}, "states_at_the_fermi_level_per_eV_per_atom": 0.22, "mean_states_per_eV_per_atom_in_ranges_from_the_fermi_level": {"−1.5 to 0 eV": 0.4, "−0.3 to 0 eV": 0.21, "0 to 0.3 eV": 0.28, "0 to 1.5 eV": 0.29}, "shares_at_the_fermi_level_percent": {"Ni 3d": 14, "Zn 3d": 2, "the rest": 84}, "states_at_the_fermi_level_per_eV_per_atom_of_its_element": {"Ni 3d": 0.27, "Zn 3d": 0.005}}, "ground_state": {"method": "r²SCAN", "program": "our DFT code", "energy_above_hull_meV_per_atom": 71, "magnetic_order": "none"}, "notes_on_the_results": {"notes": ["Within 1.5 eV of the Fermi level the density of states, per eV and atom and averaged over about 0.1 eV, is highest (1.18) at the lower end of that range. Within 1.5 eV of the Fermi level it is lowest (0.21) at −0.10 eV.", "The rest of the states lies in shells that aren't named, such as most elements' outer s, or in no orbital, as between the atoms. At the Fermi level it is so large that the named shells are a poor description. Most metals' empty p shells aren't projected on, so their neighbours' counts and shares take in part of that weight."]}, "run_times": {"this_property": ["Our DFT code, r²SCAN single point with density of states (9 atoms, 11×11×11 k-mesh, 19×19×19 k-mesh for the density of states): 28 s on 16 vCPUs (AMD EPYC)."]}}